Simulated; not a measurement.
{"property": "binding energies and charge levels of a defect pair", "host": "cubic BN", "formula": "BN", "space_group": "F-43m", "defect": "Be on a site of B next to Si on a site of B", "symbol": "Be_B–Si_B", "method": "The defects' values and the gaps are calculated by DFT, and not measured. The main ones are the hybrid HSE06's, with PBE0's and r²SCAN's beside them where those were obtained. The program is the DFT code, a plane-wave PAW code, at 420 eV, with one mean-value k-point in each supercell. In every functional the cell is held at r²SCAN's lattice, and the host's sites and the distances between them are r²SCAN's. At each charge r²SCAN relaxed many starts in the small cell (sites, bonds made or broken, spins and random moves), and the best of those in the main cell. HSE06 then relaxed the best few at the charges that might be stable, with further starts where a carrier might settle on one atom. PBE0, whose gap is wider, relaxed HSE06's lowest states again. Charged cells have Kumagai and Oba's correction (Phys. Rev. B 89, 195205), by our own code, with the static permittivity. Band edges are the perfect crystal's in the same functional, a hybrid's from a coarse mesh plus r²SCAN's change to a fine one, and they aren't shifted to the measured gap. As a check of the size, r²SCAN's lowest structures were relaxed again in the large cell. There is no spin–orbit coupling, dispersion term or vibrational energy. Each run's spin is collinear and fixed. Open shells with no net spin were tried only on dangling bonds in a covalent crystal, or where some moments had turned over by themselves. Holes on separate anions were mostly tried only with parallel spins, so their net spin is undecided.", "known_error": "Against 60 measured levels of pairs, most of them in Si and none a deep one in an oxide, this method's HSE06 missed by 0.09 eV on average and by at most 0.42, so close levels or spins may be in the wrong order, and 14 of the 60 came out metastable or at or beyond a band's edge. Against 18 measured binding energies HSE06 missed by 0.21 eV on average and by at most 0.74, nearly always binding too strongly. Other functionals' values weren't checked against measurements. Levels in wide-gap oxides and nitrides are probably less sure, since they move with the share of exact exchange. The large cell moved about 95% of r²SCAN's levels and bindings by 0.09 eV or less, though it tends to move a layered host's further. Searching 61 defects again, with three times the random moves, found a lower state in HSE06 for 5 of them, by 0.2 to 0.5 eV, and at 7 of 183 stable charges.", "definitions": "The two parts are nearest neighbours of their kinds of site, and an interstitial lies beside its partner or on an atom beside it. A binding energy is the separate parts' energy less the pair's, so it's positive where they attract. At a fixed charge the parts share it in the cheapest way that their counted states allow, which may leave a hole (h⁺) or an electron (e⁻) to the crystal. At a given Fermi level each has its own stable charge, and electrons come and go at that level. A neutral defect is the lowest of its neutral state and its charged ones with their carriers given to the crystal, at the band's edge or self-trapped. Each charge has the lowest sites, shape and spin that were found for it, so a level may join states on unlike sites. Levels are thermodynamic. Stable charges, structures and unlabelled values are HSE06's. A level at or just beyond an edge is of a localised state, and may lie inside the real gap, above all where HSE06's is too narrow. Another functional's values are for the same charges, from its own valence band, and may lie outside its own gap. They're left out where no such state was obtained in it, or its lowest isn't counted. A state isn't counted if a carrier has over 30% of its weight spread on the far half of the atoms, so shallow, hydrogen-like levels are missing, and such a donor or acceptor shows as charged across the gap. Nor is one in which the host breaks down at an extreme charge, by joining its anions with more holes than the parts bring or by further atoms leaving their sites, though most that have a milder charge's shape do count, as do most pairs with v_O at +2. Such states weren't searched in full. A state's energy is its cell's less the perfect cell's, with its electrons exchanged at the valence band's top and no reservoir for its atoms. Its nearest atoms are in Å from its middle. An atom's moment is the spin in its share of the cell, which can be a neighbour's dangling bond's. A small v is a vacancy.", "notes_with_values_in_HSE06_unless_they_name_another_method": ["Some of these results are doubtful; see the notes after them."], "band_gap_eV": {"HSE06": 5.79, "PBE0": 6.56, "r2SCAN": 5.0}, "binding_energies": {"at_fixed_charge": [{"reaction": "Be_B(-1) + Si_B(+1) → Be_B–Si_B(0)", "binding_eV": {"HSE06": 0.87, "PBE0": 0.87, "r2SCAN": 0.85, "r2SCAN_in_the_large_cell": 0.85}}], "by_fermi_level_in_HSE06": [{"fermi_level": "the valence band's top", "reaction": "Be_B(-1) + Si_B(+1) → Be_B–Si_B(0)", "binding_eV": {"HSE06": 0.87}}, {"fermi_level": "mid-gap", "reaction": "Be_B(-1) + Si_B(+1) → Be_B–Si_B(0)", "binding_eV": {"HSE06": 0.87}}, {"fermi_level": "the conduction band's bottom", "reaction": "Be_B(-1) + Si_B(-1) → Be_B–Si_B(0) + 2 e⁻", "binding_eV": {"HSE06": 0.74}}], "between_neutral_defects_in_HSE06": {"binding_eV": {"HSE06": 6.63}, "with_their_carriers_in_the_crystal": ["Be_B(-1)"]}, "further_apart_in_r2SCAN": {"charge": 0, "about": "Some pairings beyond nearest neighbours, on the nearest pair's kinds of site, each relaxed once at its spin, with no search. A negative energy means that it's bound more strongly.", "pairings": [{"sites_apart_Å": 3.61, "energy_above_the_nearest_pair_eV": {"r2SCAN": 0.26}}]}}, "stable_charges_in_HSE06": [0], "charge_transition_levels": [], "parts_alone": {"Be_B": {"stable_charges_in_HSE06": [-1], "charge_transition_levels": []}, "Si_B": {"stable_charges_in_HSE06": [1, -1], "charge_transition_levels": [{"transition": "(+1/-1)", "above_valence_band_eV": {"HSE06": 5.73, "PBE0": 6.11, "r2SCAN": 5.1, "r2SCAN_in_the_large_cell": 5.09}, "below_conduction_band_in_HSE06_eV": 0.06}], "levels_of_metastable_charges_between": [{"transition": "(+1/0)", "above_valence_band_eV": {"HSE06": 5.76, "PBE0": 6.21, "r2SCAN": 5.07}, "below_conduction_band_in_HSE06_eV": 0.03}, {"transition": "(0/-1)", "above_valence_band_eV": {"HSE06": 5.7, "PBE0": 6.01, "r2SCAN": 5.12}, "below_conduction_band_in_HSE06_eV": 0.09}]}}, "states": [{"method": "HSE06", "charge": 0, "stable_for_fermi_levels_eV": [0.0, 5.79], "net_spin_μB": 0, "structure": "One Be lies on a 4-fold site of B, with 4 N at 1.63 to 1.67 Å. One Si lies on a 4-fold site of B, with 4 N at 1.65 to 1.70 Å. Those two atoms are 2.59 Å apart.", "energy_eV": {"HSE06": -414.587}, "of_which_Kumagai_Oba_correction_eV": 0, "nearest_atoms": ["Be -0.92 0.01 0.92", "Si 0.92 -0.01 -0.92", "N -1.84 -0.96 1.84", "N -1.83 0.96 -0.08", "N 0.00 -1.04 0.00", "N 0.08 0.96 1.83", "N 1.90 0.97 0.04", "N -0.04 0.97 -1.90", "N 1.91 -0.97 -1.91"]}, {"method": "HSE06", "charge": -2, "stable_for_fermi_levels_eV": null, "net_spin_μB": 0, "structure": "One Be lies on a 4-fold site of B, with 4 N at 1.63 to 1.66 Å. One Si lies on a 4-fold site of B, with 4 N at 1.67 to 1.77 Å and 2 B at 2.06 to 2.07 Å. Those two atoms are 2.60 Å apart. Of the host's other atoms, these have drawn together: B–B from 2.55 to 1.76 Å. Of the host's other atoms, these have drawn apart: B–N from 1.56 to 2.16 Å and N–B from 1.56 to 2.17 Å.", "energy_eV": {"HSE06": -402.094}, "of_which_Kumagai_Oba_correction_eV": 0.779}], "search": {"charges_tried": [-2, -1, 0, 1, 2], "r2SCAN_relaxations_in_the_small_cell": 291, "r2SCAN_relaxations_in_the_main_cell": 12, "HSE06_relaxations": 6}, "host_crystal": {"lattice": "relaxed in r²SCAN", "primitive_cell_Å": ["1.8048 -1.8048 0.0000", "-1.8048 0.0000 -1.8048", "1.8048 1.8048 0.0000"], "atoms_Å": ["B 0.0000 0.0000 0.0000", "N 0.9024 -0.9024 -0.9024"], "static_permittivity_in_r2SCAN_xx_yy_zz": [6.9, 6.9, 6.9], "supercells": {"small": {"atoms": 96, "nearest_image_Å": 8.8}, "main": {"atoms": 216, "nearest_image_Å": 10.8, "matrix": [[-3, 0, 3], [-3, 0, -3], [-3, -6, -3]], "k_point": [0.23, -0.23, -0.25]}, "large": {"atoms": 512, "nearest_image_Å": 14.4}}}, "notes_on_the_results": {"notes_with_values_in_HSE06_unless_they_name_another_method": ["Be_B(+1) has a state whose carrier is too diffuse for this cell (37% of it is on the far half of the atoms), which isn't counted. As the cell gives it, it would be stable by up to 0.19 eV, so a level near that band may be missing.", "Be_B(0) has a state whose carrier is too diffuse for this cell (32% of it is on the far half of the atoms), which isn't counted. As the cell gives it, it would be stable by up to 0.30 eV, so a level near that band may be missing."]}, "run_times": ["search of many r²SCAN relaxations, four at a time, in the small cell, 9 runs (96 atoms): 391 to 1,081 s each on 16 vCPUs (AMD EPYC, Intel Xeon).", "r²SCAN relaxation, in the main cell, 14 runs: 24 to 106 s each on 8 vCPUs (AMD EPYC).", "HSE06 band edges, in the primitive cell (2 atoms): 5 s on 32 vCPUs (AMD EPYC).", "r²SCAN band edges, in the primitive cell, 2 runs (2 atoms): 6 to 28 s each on 32 vCPUs (AMD EPYC).", "HSE06 relaxation, in the main cell, 7 runs: 4 to 11 s each on one H100.", "r²SCAN relaxation, in the large cell, 2 runs: 4 to 5 s each on one H100.", "PBE0 relaxation, in the main cell, 2 runs: 4 to 5 s each on one H100.", "PBE0 band edges, in the primitive cell (2 atoms): 5 s on 32 vCPUs (AMD EPYC)."]}